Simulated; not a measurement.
{"material": "amorphous SiO₂/largely crystalline HfO₂ with an oxide layer of 75% Ga and 25% Mo", "family": "dipole layers between amorphous silica and largely crystalline hafnia", "design": {"dopant": "Mo", "codopant": "Ga", "share": 75}, "added_cations_1e14_per_cm2": {"Ga": 5.44, "Mo": 1.81}, "method": "Learned potentials made this structure. NEP89 quenched the two films, and PET-MAD relaxed them, and then, with every mass set to 25 u, melted the middle of the stack at 5000 K, held it at 3200 K for 4.5 ps, cooled it to 1400 K in 9 ps and then to 100 K, and relaxed it. r²SCAN at 500 eV (PAW, Γ point, dipole correction) then relaxed it for up to 12 steps, towards 0.12 eV/Å. Atoms tagged 0 stayed where the potentials put them, and those tagged 2 moved as one body. The undoped stacks' and crystalline oxides' values were calculated beforehand in the DFT code, with the same PAW files. A threshold shift is the vacuum step of a blank, which is the same stack with a layer of HfO₂, less this stack's.", "check_against_measurements": "This method missed its check: for six elements, differences between mean shifts were 0.32 V off, where 0.25 was allowed and predicting no change gives 0.44. That supports a large change's direction, and not its size. The other quantities are unchecked. No measured shift was compared for Ga. No measured shift was compared for Mo.", "limits": "There is no silicon channel, gate metal or fixed charge, and the layer was put at the interface by hand. The potentials have no explicit long-range electrostatics. PET-MAD's energies favour large dipoles more than r²SCAN's do, so it probably exaggerates differences between layers. The slab's free faces can set its gap. The melt's height is fixed by an assumed volume for each oxide, which the added thickness mostly repeats.", "note": "This is one small glass. Its step scatters from glass to glass by 0.6 to 1.2 V, depending on the layer, so only the mean of many is a prediction. A state's shares are as the DFT code divides it among the atoms, and another division would give other shares.", "zero_of_the_shifts": "The blank only adds HfO₂ to HfO₂, which should shift nothing, yet its vacuum step lies 0.26 ± 0.05 V from that of the stack with no layer, for an unknown cause. So the zero of these shifts is unsure by about that much, and those from the blank were mostly more negative than the measured ones.", "threshold_shift_of_all_cells_V": {"mean": 0.204, "standard_error": 0.068, "cells": 126, "mean_from_the_stack_with_no_layer": 0.467}, "r2SCAN": {"vacuum_step_hafnia_less_silica_eV": -1.33, "slab_gap_eV": 2.099, "highest_filled_state_shares": {"O": 0.95, "Si": 0.0, "Hf": 0.03, "Mo": 0.0, "Ga": 0.02}, "lowest_empty_state_shares": {"O": 0.38, "Si": 0.0, "Hf": 0.02, "Mo": 0.58, "Ga": 0.02}, "threshold_shift_V": 0.582, "largest_force_left_eV_per_angstrom": 0.289, "dopants": {"Ga": {"effective_coordination_number": 3.75, "oxygen_bond_angstrom": 1.851, "share_of_its_oxygens_on_Si": 0.28, "share_of_its_oxygens_on_Hf": 0.5}, "Mo": {"effective_coordination_number": 4.1, "oxygen_bond_angstrom": 1.825, "share_of_its_oxygens_on_Si": 0.0, "share_of_its_oxygens_on_Hf": 0.56}}, "Si_O_Si_bridges": 44, "oxygens_on_one_Si": 8, "O_O_bonds": 0}, "structure_from_the_learned_potentials": {"cell_angstrom": [10.5, 10.5, 29.0], "elements": "O Si Si O Si Si O O O O O O O O Si Si O Si O O Si O Si O O O O O O O O O Si Si Si Si O Si O O O O O O O O O Si Si Si O O Si O Si Si Si O O Si O Si O O O O O O O O Si O O O O Hf O Hf Hf O O Hf O O Hf O O O O O O O O O Hf O O O O Hf Hf O Hf Hf Hf O O Hf O Hf O O Hf Hf Hf O Hf O Hf Hf O Hf O O O O O O O O O O O O Hf O O Hf O O Hf Hf O O O Mo O O O Ga O O O O O Ga O O Ga Mo O Ga Ga O O O Ga", "tags": "00111101010010011110101010000111100000111001111110000100010111100000100121211221211121122222111212121221122221222221121211111112212111122221121211111111111111111111111", "positions_angstrom": [[3.792, 8.636, 7.629], [7.759, 6.128, 5.896], [9.689, 1.107, 9.374], [5.248, 9.385, 12.232], [10.46, 8.738, 8.864], [2.048, 9.485, 10.992], [2.529, 9.743, 5.7], [3.961, 5.259, 9.804], [0.84, 8.974, 7.503], [9.642, 7.346, 8.96], [9.82, 1.981, 8.032], [0.315, 0.647, 6.012], [0.929, 8.732, 10.142], [5.934, 2.507, 5.606], [5.158, 8.145, 8.37], [5.695, 0.375, 11.825], [9.56, 4.691, 17.228], [3.194, 1.114, 9.044], [4.442, 1.447, 12.306], [5.305, 6.587, 7.988], [0.79, 1.358, 11.939], [7.894, 6.068, 7.507], [4.769, 5.284, 11.203], [7.062, 10.428, 5.56], [6.444, 3.053, 9.67], [6.581, 5.103, 5.448], [7.075, 1.338, 7.758], [5.059, 8.904, 5.323], [7.426, 7.683, 5.487], [5.079, 8.244, 9.961], [2.939, 8.333, 11.644], [5.993, 0.533, 10.259], [7.4, 4.119, 10.45], [0.003, 4.905, 6.035], [1.467, 10.311, 6.785], [2.9, 5.617, 5.829], [6.392, 8.9, 7.628], [5.436, 4.038, 5.913], [4.14, 4.012, 11.998], [4.688, 6.647, 12.064], [8.445, 1.563, 10.261], [0.161, 3.307, 5.882], [8.515, 2.015, 5.709], [6.342, 5.258, 10.865], [1.448, 10.39, 12.189], [0.506, 1.358, 10.314], [3.193, 2.418, 10.043], [8.454, 10.214, 16.927], [6.098, 1.596, 9.015], [7.073, 1.446, 6.139], [10.377, 5.223, 7.634], [4.625, 1.343, 8.337], [3.629, 8.592, 5.993], [8.634, 4.84, 9.664], [6.535, 8.962, 5.989], [9.963, 1.967, 6.412], [4.356, 5.309, 8.253], [1.921, 2.481, 12.269], [9.2, 5.596, 5.314], [3.388, 2.626, 11.635], [3.065, 10.355, 10.058], [4.522, 8.147, 11.483], [9.498, 10.033, 8.993], [1.372, 5.433, 5.361], [4.016, 4.548, 5.242], [2.956, 5.472, 7.455], [5.168, 4.098, 7.529], [2.117, 0.875, 7.858], [8.918, 3.664, 14.535], [3.246, 7.139, 5.421], [9.157, 5.873, 8.487], [3.197, 2.466, 14.707], [4.278, 7.49, 23.758], [2.272, 7.29, 19.048], [0.78, 10.304, 23.713], [6.145, 10.188, 19.583], [4.519, 9.079, 20.097], [0.78, 3.685, 22.223], [4.28, 8.936, 22.236], [0.724, 2.471, 16.314], [6.032, 5.1, 21.741], [9.35, 2.648, 16.39], [7.784, 1.084, 20.157], [6.309, 7.294, 18.468], [4.279, 3.684, 22.225], [8.033, 8.648, 16.663], [9.432, 6.651, 15.404], [6.031, 10.349, 21.751], [0.779, 5.05, 23.698], [7.777, 10.304, 23.712], [7.782, 5.051, 23.698], [2.53, 5.098, 21.742], [8.965, 0.718, 15.824], [7.311, 0.401, 17.844], [3.004, 1.741, 19.637], [7.777, 2.246, 23.754], [1.201, 5.012, 15.215], [7.777, 7.491, 23.757], [9.685, 9.898, 18.049], [6.028, 6.346, 23.328], [8.297, 7.814, 18.576], [4.277, 2.244, 23.756], [0.78, 8.938, 22.238], [2.461, 3.499, 16.181], [7.026, 2.378, 18.744], [2.53, 2.57, 21.941], [9.53, 7.823, 21.946], [7.779, 8.937, 22.237], [9.528, 10.35, 21.756], [6.258, 5.609, 19.712], [6.028, 7.823, 21.945], [2.528, 10.351, 21.754], [9.528, 6.345, 23.328], [9.528, 1.103, 23.337], [2.529, 6.346, 23.328], [1.696, 5.014, 17.68], [9.499, 4.525, 19.263], [0.779, 2.246, 23.753], [9.786, 0.577, 19.824], [6.028, 1.099, 23.335], [6.512, 8.316, 14.5], [1.019, 8.624, 18.314], [0.49, 9.287, 20.108], [5.176, 1.431, 19.375], [5.208, 9.69, 17.672], [6.001, 4.216, 18.413], [7.734, 3.806, 20.123], [9.528, 2.571, 21.942], [4.283, 10.302, 23.71], [8.235, 6.125, 19.612], [4.28, 5.05, 23.698], [4.34, 6.161, 19.583], [1.049, 1.483, 19.768], [0.77, 4.239, 20.104], [4.177, 7.918, 18.378], [9.53, 5.098, 21.741], [6.027, 2.571, 21.942], [7.778, 3.685, 22.224], [2.53, 7.824, 21.946], [10.146, 7.012, 18.226], [2.485, 5.272, 19.512], [2.529, 1.101, 23.336], [9.21, 2.47, 18.491], [0.779, 7.49, 23.757], [6.033, 3.229, 14.089], [0.359, 6.047, 16.365], [4.177, 4.458, 16.378], [7.829, 8.998, 20.072], [2.631, 9.714, 17.873], [5.356, 8.912, 15.724], [7.844, 3.547, 11.964], [9.972, 1.582, 12.804], [1.25, 7.567, 16.397], [6.91, 0.843, 12.759], [3.157, 1.942, 17.627], [4.775, 1.818, 14.276], [4.217, 7.704, 16.418], [4.698, 0.225, 15.319], [5.898, 4.219, 16.548], [7.472, 4.379, 13.88], [7.141, 2.826, 16.707], [8.349, 1.703, 12.074], [7.704, 7.14, 15.033], [7.793, 5.973, 13.232], [3.624, 3.579, 19.959], [6.929, 5.374, 15.461], [3.823, 0.332, 17.002]]}, "structure_after_r2SCAN": {"cell_angstrom": [10.5, 10.5, 29.0], "elements": "O Si Si O Si Si O O O O O O O O Si Si O Si O O Si O Si O O O O O O O O O Si Si Si Si O Si O O O O O O O O O Si Si Si O O Si O Si Si Si O O Si O Si O O O O O O O O Si O O O O Hf O Hf Hf O O Hf O O Hf O O O O O O O O O Hf O O O O Hf Hf O Hf Hf Hf O O Hf O Hf O O Hf Hf Hf O Hf O Hf Hf O Hf O O O O O O O O O O O O Hf O O Hf O O Hf Hf O O O Mo O O O Ga O O O O O Ga O O Ga Mo O Ga Ga O O O Ga", "tags": "00111101010010011110101010000111100000111001111110000100010111100000100121211221211121122222111212121221122221222221121211111112212111122221121211111111111111111111111", "positions_angstrom": [[3.792, 8.636, 7.629], [7.759, 6.128, 5.896], [9.71, 1.091, 9.369], [5.39, 9.37, 12.242], [10.491, 8.719, 8.874], [2.096, 9.47, 10.978], [2.529, 9.743, 5.7], [4.044, 5.253, 9.82], [0.84, 8.974, 7.503], [9.647, 7.344, 8.957], [9.82, 1.981, 8.032], [0.315, 0.647, 6.012], [0.982, 8.689, 10.137], [5.934, 2.507, 5.606], [5.158, 8.145, 8.37], [5.605, 0.399, 11.761], [10.757, 4.993, 17.094], [3.182, 1.138, 9.043], [4.32, 1.341, 12.048], [5.305, 6.587, 7.988], [0.796, 1.318, 11.951], [7.894, 6.068, 7.507], [4.813, 5.25, 11.247], [7.062, 10.428, 5.56], [6.483, 3.034, 9.723], [6.581, 5.103, 5.448], [7.075, 1.338, 7.758], [5.059, 8.904, 5.323], [7.426, 7.683, 5.487], [5.108, 8.244, 9.962], [3.025, 8.37, 11.666], [6.066, 0.478, 10.228], [7.469, 4.114, 10.474], [0.003, 4.905, 6.035], [1.467, 10.311, 6.785], [2.9, 5.617, 5.829], [6.392, 8.9, 7.628], [5.436, 4.038, 5.913], [4.146, 3.971, 11.989], [4.739, 6.64, 12.073], [8.434, 1.484, 10.241], [0.161, 3.307, 5.882], [8.515, 2.015, 5.709], [6.405, 5.191, 11.002], [1.464, 10.358, 12.165], [0.501, 1.363, 10.33], [3.082, 2.456, 10.007], [9.68, 10.496, 16.849], [6.11, 1.587, 9.021], [7.073, 1.446, 6.139], [10.377, 5.223, 7.634], [4.625, 1.343, 8.337], [3.629, 8.592, 5.993], [8.644, 4.851, 9.641], [6.535, 8.962, 5.989], [9.963, 1.967, 6.412], [4.356, 5.309, 8.253], [1.908, 2.456, 12.32], [9.2, 5.596, 5.314], [3.358, 2.599, 11.616], [3.072, 10.342, 10.011], [4.599, 8.142, 11.497], [9.542, 10.02, 9.0], [1.372, 5.433, 5.361], [4.016, 4.548, 5.242], [2.956, 5.472, 7.455], [5.168, 4.098, 7.529], [2.117, 0.875, 7.858], [10.018, 3.963, 14.336], [3.246, 7.139, 5.421], [9.157, 5.873, 8.487], [4.292, 2.624, 14.608], [5.536, 7.854, 23.69], [3.491, 7.554, 18.984], [2.038, 10.668, 23.645], [7.39, 10.51, 19.526], [5.741, 9.428, 20.045], [2.038, 4.048, 22.155], [5.538, 9.3, 22.168], [1.886, 2.72, 16.248], [7.29, 5.463, 21.673], [10.518, 2.97, 16.225], [9.026, 1.44, 20.088], [7.576, 7.679, 18.517], [5.537, 4.048, 22.157], [9.256, 8.898, 16.597], [10.648, 6.915, 15.221], [7.29, 10.713, 21.683], [2.037, 5.414, 23.63], [9.036, 10.668, 23.644], [9.04, 5.415, 23.63], [3.788, 5.462, 21.674], [10.153, 1.008, 15.743], [8.56, 0.678, 17.791], [4.224, 2.025, 19.635], [9.035, 2.61, 23.686], [2.437, 5.269, 15.105], [9.035, 7.855, 23.688], [10.913, 10.163, 17.947], [7.287, 6.71, 23.26], [9.561, 8.136, 18.566], [5.536, 2.608, 23.688], [2.038, 9.302, 22.17], [3.626, 3.716, 16.084], [8.257, 2.71, 18.67], [3.788, 2.933, 21.872], [10.788, 8.187, 21.878], [9.038, 9.301, 22.169], [10.786, 10.714, 21.688], [7.517, 5.918, 19.633], [7.287, 8.187, 21.877], [3.787, 10.714, 21.685], [10.787, 6.709, 23.26], [10.786, 1.466, 23.269], [3.787, 6.71, 23.26], [2.882, 5.275, 17.596], [10.754, 4.805, 19.135], [2.038, 2.61, 23.684], [10.997, 0.875, 19.737], [7.287, 1.463, 23.267], [7.755, 8.64, 14.431], [2.249, 8.879, 18.236], [1.722, 9.589, 20.015], [6.424, 1.753, 19.286], [6.441, 9.983, 17.635], [7.276, 4.571, 18.284], [8.97, 4.138, 20.044], [10.787, 2.935, 21.874], [5.542, 10.666, 23.642], [9.508, 6.417, 19.507], [5.539, 5.414, 23.63], [5.591, 6.438, 19.487], [2.263, 1.808, 19.737], [2.004, 4.575, 20.031], [5.411, 8.216, 18.359], [10.788, 5.462, 21.672], [7.286, 2.934, 21.874], [9.036, 4.049, 22.155], [3.788, 8.188, 21.878], [11.368, 7.306, 18.089], [3.729, 5.545, 19.416], [3.787, 1.465, 23.268], [10.43, 2.792, 18.378], [2.038, 7.854, 23.689], [7.096, 3.46, 14.238], [1.574, 6.312, 16.236], [5.36, 4.617, 16.299], [9.129, 9.378, 20.024], [3.866, 9.935, 17.795], [6.549, 9.186, 15.661], [8.176, 3.594, 11.892], [9.952, 1.455, 12.81], [2.497, 7.81, 16.296], [6.76, 1.126, 12.726], [4.316, 2.198, 17.613], [5.91, 2.007, 14.263], [5.551, 7.903, 16.42], [5.837, 0.452, 15.33], [7.096, 4.468, 16.411], [8.499, 4.636, 13.766], [8.372, 3.107, 16.636], [8.383, 1.734, 12.022], [8.933, 7.517, 15.125], [8.748, 6.051, 12.847], [4.857, 3.874, 19.877], [8.077, 5.726, 15.321], [5.035, 0.609, 17.01]]}, "run_times": ["melt and quench of 2 cells with the learned potential PET-MAD, 64 runs (167 atoms): 2,276 to 6,122 s each on 4 vCPUs (AMD EPYC, Intel Xeon).", "r²SCAN relaxation, 128 runs (167 atoms): 87 to 890 s each on 16 vCPUs (AMD EPYC, Intel Xeon).", "HSE06 single point, 4 runs (167 atoms): 673 to 1,024 s each on 16 vCPUs (AMD EPYC, Intel Xeon)."]}